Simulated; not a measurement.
{"formula": "Ca2LaFe2GaO8", "space_group": "Pm", "property": "band gap", "method": {"name": "HSE06, without phonons or spin–orbit coupling", "program": "dft", "known_error": "In our tests on 44 magnetic insulators of 3d metals, HSE06 missed the measured gap, mostly an edge of absorption, by 0.7 eV on average, and was usually too wide."}, "notes": ["Whether the gap is direct is judged in the zone of the magnetic cell, which is twice as large as the crystal's primitive cell and folds its bands.", "Excitations within a partly filled d shell can absorb light far below this gap.", "The remaining notes are on the crystal's structure and ground state.", "r²SCAN+U can choose the wrong magnetic order, or give one to a crystal that really has none."], "values": {"band_gap_eV": 3.47, "gap_type": "indirect", "least_direct_gap_eV": 3.56, "sizes_of_the_largest_moments_within_atomic_spheres_μB": {"Fe": 3.96, "O": 0.18}}, "structure": {"cell": {"a": 5.479, "b": 11.224, "c": 5.566, "beta": 90.05}, "sites": [["Ca", "2c", 0, 0.3144, 0], ["Ca", "2c", 0.5004, 0.3147, 0.455], ["La", "1a", 0.0538, 0, 0.9831], ["La", "1a", 0.5524, 0, 0.4699], ["Fe", "1b", 0.4763, 0.5, 0.9132], ["Fe", "1b", 0.9761, 0.5, 0.5423], ["Fe", "2c", 0.03, 0.177, 0.4871], ["Ga", "2c", 0.5304, 0.1757, 0.9699], ["O", "1a", 0.0254, 0, 0.5451], ["O", "1a", 0.5231, 0, 0.9033], ["O", "1b", 0.1323, 0.5, 0.8503], ["O", "1b", 0.6317, 0.5, 0.6048], ["O", "2c", 0.063, 0.3574, 0.4005], ["O", "2c", 0.2563, 0.2006, 0.7576], ["O", "2c", 0.3053, 0.1497, 0.2449], ["O", "2c", 0.5632, 0.3563, 0.0548], ["O", "2c", 0.7522, 0.2001, 0.7021], ["O", "2c", 0.801, 0.1494, 0.2027]], "relaxed_in": "r²SCAN+U (U = 2.5 eV on Fe)", "starting_structure": "a calculated one from the Materials Project"}, "ground_state": {"method": "r²SCAN+U", "program": "dft", "energy_above_hull_meV_per_atom": 23, "band_gap_eV": 2.39, "magnetic_order": "antiferromagnetic"}, "run_times": {"this_property": ["HSE06 single point with band energies (56 atoms, 10 k-points, bands at 6 k-points, spin-polarised): 2.7 min on 32 vCPUs (AMD EPYC)."]}}